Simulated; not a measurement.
{"formula": "SrAg2Ga3", "space_group": "Cmcm", "property": "optical response and colour of a metal", "method": {"name": "r²SCAN", "program": "dft", "known_error": "In our tests on 21 metals, its reflectance near 633 nm missed the measured one by 4 percentage points in the median, but by 19 to 28 in copper, TiN and AuAl₂, and in an earlier test by 38 in VN."}, "notes": ["The spectrum is that of independent particles, without local fields or spin–orbit coupling. The free electrons' damping isn't calculated, but taken as 0.1 eV. The transitions between bands are smeared by 0.1 eV, and their lifetimes, which would smooth peaks and dips, are left out.", "A reflectance is a flat surface's at normal incidence, and the colour is that of its mirror reflection in daylight. They and ε are means over polarisations. The film is free-standing and has that mean ε, and the sunlight is AM1.5G. The sphere is far smaller than the wavelength, and a value for a range is a mean over photon energy. The dip is the lowest clear local minimum from 390 to 750 nm, and its place is only rough.", "r²SCAN puts the filled d bands of Ag too high, so any transitions from them begin too low, in a true metal by some tenths of an eV.", "The lowest plasmon is taken as the first energy at which ε₁ rises through zero with an ε₂ under 2, or under 5 if that zero is sharp. The strongest peak of energy loss can lie far higher. Over 8 eV ε₁ often grazes zero, so the plasmon can be many eV wide, and another zero could have counted. Its energy hasn't been tested against measurement."], "structure": {"cell": {"a": 10.439, "b": 8.681, "c": 5.548}, "sites": [["Sr", "4c", 0, 0.1811, 0.25], ["Ag", "8e", 0.278, 0, 0], ["Ga", "4c", 0, 0.5714, 0.25], ["Ga", "8g", 0.1787, 0.7731, 0.25]], "relaxed_in": "r²SCAN", "starting_structure": "a calculated one from the Alexandria database"}, "values": {"unscreened_plasma_energy_of_free_electrons_eV": 3.08, "least_unscreened_plasma_energy_over_polarisations_eV": 2.21, "polarisation_of_plasmon_and_onset": "along b", "lowest_plasmon_eV": 12.17, "interband_onset_eV": null, "reflectance_percent": {"450 nm": 64, "550 nm": 64, "633 nm": 62, "650 nm": 61}, "permittivity_at_633_nm": {"ε1": -2.4, "ε2": 30}, "dip_in_reflectance": {"wavelength_nm": 700, "reflectance_percent": 60}, "interband_ε2": {"0.5 eV": 29, "0.75 eV": 30, "1 eV": 35, "1.25 eV": 53, "1.5 eV": 38, "2 eV": 30, "3 eV": 14, "5 eV": 4.3}, "plasmonic_quality_−ε1/ε2_at_633_nm": 0.08, "colour_CIELAB": {"L*": 84, "a*": -1, "b*": -1, "C*": 2}, "sunlight_absorbed_by_an_opaque_piece_percent": 37, "daylight_through_a_10_nm_film_percent": 15, "width_of_hyperbolic_range_eV": 0.0, "absorption_of_a_small_sphere_in_water_um2_per_um3": {"400 to 700 nm": 12, "700 to 1350 nm": 3.4}, "mean_interband_ε2_from_800_to_2500_nm": 38}, "ground_state": {"method": "r²SCAN", "program": "dft", "energy_above_hull_meV_per_atom": 85, "magnetic_order": "none"}, "notes_on_the_results": {"notes": ["The free electrons' plasma energy is 3.08 eV (2.2 along a, 3.6 along b and 3.3 along c). The plasmon is given for light polarised along b, where the crystal conducts best. That polarisation's ε₁ first rises through zero at 0.58 eV, but with an ε₂ of 33 that is too damped to count as a plasmon. The lowest zero that is sharp, or has little loss, is the plasmon at 12.17 eV.", "Up to 8 eV, the mean ε₂ of the transitions between bands has a local peak of 54 at 1.2 eV. For light polarised along b, the ε₂ of the transitions between bands is already over 1 at 0.3 eV, the lowest energy that is looked at, so no onset is given. A clear window, in which it stays under 1 just above the plasmon, is looked for only where the plasmon lies under 5 eV.", "At 633 nm, by axis, ε is −7.3 + 32i along a, 0.26 + 29i along b and −0.18 + 31i along c. Depending on the polarisation, it reflects 65% along a, 59% along b and 60% along c, a contrast of 6 points.", "The absorption of a small sphere of it in water has no strong, clear peak between 0.5 and 5 eV, but rises to 122 μm² per μm³ by 5 eV. The sphere's plasmon needs ε₁ near −3.5 and a small ε₂.", "From 1.32 eV to 1.98 eV, ε₁ is negative for one polarisation and positive for another, and that is the widest of several such stretches. But to count as hyperbolic it has to be larger in size than ε₂ in both, and no such range is 0.05 eV wide. Within that stretch it comes nearest at 1.69 eV, where ε is −5.9 + 33i along a, 5.0 + 30i along b and −0.86 + 29i along c."]}, "run_times": {"this_property": ["r²SCAN single point with independent-particle optics (12 atoms, 250 k-points, 170 bands, k·p interpolation between the k-points): 5.1 min on 4 vCPUs (Intel Xeon)."]}}